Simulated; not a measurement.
{"formula": "MgN2I2", "space_group": "C2/m", "property": "orbital make-up of the electronic states", "method": {"name": "r²SCAN+rVV10, with Löwdin's projections of the states", "program": "our DFT code", "known_error": "In our tests on 61 crystals, our DFT code and VASP agreed within 0.05 eV on a centre and 1 point on a share nine times in ten, but another choice of orbitals often changes a share by 10 to 60% of itself, and typically moves a centre by 0.1 eV, or by 0.3 for an early metal's d and 0.7 for a metal's p."}, "notes": ["Our DFT code projects the states on free atoms' orbitals, made orthogonal by Löwdin's method, and our own script averages over energy, so counts and shares are approximate.", "A shell's centre is the mean energy of the middle 80% of its filled states, over all its element's atoms, and its marks are the means around their 10% and 90% points. Its count includes its share of the bonds, so a formally empty shell has one too.", "What a shell has below the lowest energy that is counted, as in the 2s bands of N, O and F, is left out, so its count can be short.", "Energies are from the valence-band top, and states are counted down to −12 eV. A shell may have gaps between its marks, so its centre is a mean and needn't be a level. Weight in a distant band can pull a mark far out, and the centre too.", "The shares of the highest filled and the lowest empty state are means over any states that are degenerate with them. Those within 0.3 eV can differ, since a flatter band nearby can outweigh that state.", "These states are calculated without spin–orbit coupling, which would split I 5p.", "The remaining notes are on the crystal's structure and ground state.", "The gap in r²SCAN+rVV10 is typically 20 to 30% too narrow, by our tests.", "With spin–orbit coupling a gap in r²SCAN+rVV10 is usually too narrow, so it needn't be nearer the real one than the gap without."], "caution": "Some of these results are doubtful; see the notes after them.", "values": {"filled_shells": {"N 2p": {"electrons_per_atom": 3.0, "centre_eV": -5.29, "lower_mark_eV": -7.1, "upper_mark_eV": -4.1}, "I 5p": {"electrons_per_atom": 5.6, "centre_eV": -1.41, "lower_mark_eV": -3.0, "upper_mark_eV": -0.4}}, "shares_within_0.3_eV_of_the_valence_band_top_percent": {"I 5p": 98, "the rest": 2}, "shares_within_0.3_eV_of_the_conduction_band_bottom_percent": {"N 2p": 33, "I 5p": 12, "the rest": 54}, "shares_of_the_highest_filled_state_percent": {"I 5p": 98, "the rest": 2}, "shares_of_the_lowest_empty_state_percent": {"N 2p": 22, "I 5p": 14, "the rest": 63}}, "structure": {"cell": {"a": 7.175, "b": 4.149, "c": 10.142, "beta": 98}, "sites": [["Mg", "2a", 0, 0, 0], ["N", "4i", 0.0603, 0, 0.4724], ["I", "4i", 0.366, 0, 0.1664]], "relaxed_in": "r²SCAN+rVV10", "starting_structure": "a calculated one from the Alexandria database"}, "ground_state": {"method": "r²SCAN+rVV10", "program": "our DFT code", "energy_above_hull_meV_per_atom": 11, "magnetic_order": "none"}, "notes_on_the_results": {"notes": ["The rest of the states lies in shells that aren't named, such as most elements' outer s, or in no orbital, as between the atoms. At the conduction-band bottom it is so large that the named shells are a poor description. Most metals' empty p shells aren't projected on, so their neighbours' counts and shares take in part of that weight."]}, "run_times": {"this_property": ["Our DFT code, r²SCAN+rVV10 single point with density of states (5 atoms, 147 k-points, 1,536-point k-mesh for the density of states): 17 s on 16 vCPUs (Intel Xeon)."]}}